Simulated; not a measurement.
{"formula": "LaCoSi", "space_group": "P4/nmm", "property": "electric field gradients and quadrupole couplings", "method": {"name": "r²SCAN+rVV10", "program": "dft", "known_error": "In our tests on 74 crystals, none a known magnet or with a U, 83 quadrupole couplings lay typically 10% from the measured ones, but small ones can be far off, and in four salts with nearly degenerate d orbitals Fe's Mössbauer splittings were mostly 1.6 to 3 times too large."}, "notes": ["The gradients are for atoms at rest. Vzz is the tensor's principal value of largest size. A coupling is the size of eQVzz/h, for the isotope's tabulated quadrupole moment Q (Stone, IAEA, INDC(NDS)-0833, 2021).", "The gradients are those of the magnetic state, whose order, uneven filling of the orbitals or slight distortion can give a site a gradient or an asymmetry that the structure's symmetry forbids. Where it makes a site's atoms differ, the largest is given. An NQR line leaves out the hyperfine field of that order, which would split it.", "The remaining notes are on the crystal's structure and ground state.", "r²SCAN+rVV10 can give a metal moments that are too large, or that the real one lacks, and can choose the wrong order."], "caution": "Some of these results are doubtful; see the notes after them.", "values": {"sites": {"La": {"Vzz_1e21_V_per_m2": 2.05, "asymmetry": 0.25, "isotope": "139La", "quadrupole_coupling_size_MHz": 10.2, "highest_NQR_line_MHz": 2.18}, "Co": {"Vzz_1e21_V_per_m2": -5.32, "asymmetry": 0.61, "Vzz_axis": "along c", "isotope": "59Co", "quadrupole_coupling_size_MHz": 54.0, "highest_NQR_line_MHz": 11.1}, "Si": {"Vzz_1e21_V_per_m2": 0.85, "asymmetry": 0.47}}}, "structure": {"origin_choice": 2, "cell": {"a": 4.048, "c": 7.217}, "sites": [["La", "2c", 0.25, 0.25, 0.3099], ["Co", "2a", 0.75, 0.25, 0], ["Si", "2c", 0.25, 0.25, 0.8405]], "relaxed_in": "r²SCAN+rVV10", "starting_structure": "a calculated one from the Materials Project"}, "ground_state": {"method": "r²SCAN+rVV10", "program": "dft", "energy_above_hull_meV_per_atom": 0, "magnetic_order": "antiferromagnetic", "kind_of_order_is_decided_in_this_method": false}, "notes_on_the_results": {"notes": ["By Löwdin's projections, Co's d orbitals hold 7.91 electrons, and dxy + dx²−y² − (dxz + dyz)/2 − dz² is −0.17, with z along the axis of Vzz. These counts move charge from anions to cations, so they compare only between sites with like neighbours, and to about 0.03 electron. A positive imbalance makes Vzz more positive, but uneven p orbitals, which aren't counted, often outweigh it.", "At La and Si, a coarser mesh of k-points may change the gradient by up to a quarter, or by 0.04 × 10²¹ V/m² where it is small.", "The remaining notes are on the crystal's structure and ground state.", "Learned potentials relaxed some other structures of this formula and put them higher, and DFT didn't calculate them, so one may still be lower.", "The magnetic order is undecided, since the lowest states are too close to rank with confidence.", "In its magnetic order, a distortion strains the crystal by up to 1.0%, which is averaged out in the structure that is given."]}, "run_times": {"this_property": ["r²SCAN+rVV10 single point with electric field gradients, 2 runs (12 atoms, spin-polarised): 33 s (768 k-points) and 42 s (360 k-points) on 16 vCPUs.", "r²SCAN+rVV10 single point (12 atoms, 400 k-points, spin-polarised): 21 s on 16 vCPUs (AMD EPYC).", "Together these used 26 vCPU-minutes."]}}